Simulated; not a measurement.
{"formula": "YWN3", "space_group": "R3c", "property": "Seebeck coefficient against doping and temperature", "of": {"carriers": "electrons"}, "method": {"name": "Boltzmann equation at a constant relaxation time, on HSE06's bands with spin–orbit coupling, as our own script fitted them to its levels and r²SCAN's", "program": "The DFT code and BoltzTraP2 26.3.1", "known_error": "In our only tests with gaps over 1 eV in r²SCAN, on three oxides and TiCoSb, whose gaps reach 2.2 eV, it fell short of all 14 measured coefficients, typically by a third."}, "notes": ["BoltzTraP2 interpolated the bands from 470 k-points that symmetry leaves distinct, and misses further points near the edges by about 2 meV.", "Each mass is that of one parabolic band with as many electrons and the same conductivity or Seebeck coefficient.", "The values without an axis are for grains of all orientations side by side.", "While one sign of carrier conducts, the coefficient depends on how the relaxation time changes with energy, and not on its length. The second set of values has scattering in proportion to the density of states, which in doped crystals missed measurements by more, nearly always falling short, and sometimes had the wrong sign.", "The highest power factor is sought among the dopings of 10¹⁷ to 10²¹ per cm³ that give the coefficient the carriers' own sign, and leave the Fermi level within 0.5 eV of the gap.", "Doping only moves the Fermi level in the static crystal's bands, which is crude at 10²¹ per cm³. Phonon drag and polarons are left out, and whether the crystal can be so doped or so heated isn't calculated.", "The remaining notes are on the crystal's structure and ground state.", "The gap in r²SCAN is typically 20 to 30% too narrow, by our tests.", "With spin–orbit coupling a gap in r²SCAN is usually too narrow, so it needn't be nearer the real one than the gap without."], "caution": "The crystal's structure or ground state is in some doubt; see the notes after the results.", "values": {"net_doping_per_cm3": [1e+18, 1e+19, 1e+20, 1e+21], "seebeck_coefficient_microvolt_per_K": {"300 K": [-602, -405, -214, -51], "600 K": [-678, -480, -284, -100], "900 K": [-723, -525, -327, -140]}, "seebeck_coefficient_with_scattering_by_density_of_states_microvolt_per_K": {"300 K": [-551, -354, -171, -31], "600 K": [-638, -440, -245, -63], "900 K": [-680, -482, -285, -94]}, "seebeck_coefficient_by_axis_microvolt_per_K": {"a": {"300 K": [-598, -401, -210, -51], "600 K": [-676, -478, -281, -99], "900 K": [-721, -523, -326, -140]}, "c": {"300 K": [-611, -413, -221, -53], "600 K": [-684, -485, -288, -101], "900 K": [-726, -528, -330, -142]}}, "conductivity_over_relaxation_time_1e18_per_ohm_m_s": {"300 K": [0.049, 0.49, 4.8, 40], "600 K": [0.043, 0.43, 4.2, 35], "900 K": [0.036, 0.36, 3.6, 31]}, "conductivity_over_relaxation_time_by_axis_1e18_per_ohm_m_s": {"a": {"300 K": [0.05, 0.5, 4.8, 39], "600 K": [0.042, 0.42, 4.1, 34], "900 K": [0.036, 0.35, 3.5, 30]}, "c": {"300 K": [0.048, 0.48, 4.7, 42], "600 K": [0.044, 0.44, 4.3, 37], "900 K": [0.038, 0.38, 3.7, 32]}}, "fermi_level_above_the_conduction_band_bottom_eV": {"300 K": [-0.12, -0.06, 0.01, 0.14], "600 K": [-0.29, -0.17, -0.05, 0.12], "900 K": [-0.49, -0.31, -0.12, 0.1]}, "conductivity_mass_in_electron_masses": {"300 K": [0.57, 0.57, 0.59, 0.71], "600 K": [0.66, 0.66, 0.67, 0.81], "900 K": [0.78, 0.78, 0.79, 0.92]}, "seebeck_mass_in_electron_masses": {"300 K": [2.3, 2.3, 2.3, 1.7], "600 K": [2.1, 2.1, 2.1, 1.8], "900 K": [2.0, 2.0, 2.0, 1.9]}, "highest_power_factor_over_relaxation_time_1e10_W_per_m_K2_s": {"300 K": 24, "600 K": 45, "900 K": 63}, "doping_at_that_power_factor_per_cm3": {"300 K": 2e+20, "600 K": 4e+20, "900 K": 6e+20}, "seebeck_coefficient_at_that_power_factor_microvolt_per_K": {"300 K": -155, "600 K": -172, "900 K": -175}, "gap_of_these_bands_eV": 2.34}, "structure": {"cell": {"a": 5.544, "c": 13.78}, "sites": [["Y", "6a", 0, 0, 0], ["W", "6a", 0, 0, 0.2412], ["N", "18b", 0.0857, 0.3364, 0.3018]], "relaxed_in": "r²SCAN", "starting_structure": "a calculated one from the Materials Project"}, "ground_state": {"method": "r²SCAN", "program": "dft", "energy_above_hull_meV_per_atom": 46, "magnetic_order": "none"}, "notes_on_the_results": {"notes": ["The bands are r²SCAN's, corrected by a fit to HSE06's own levels at 44 k-points. Near the edges the fit misses a point that is left out of it by about 6 meV, on average.", "The bands have a gap of 2.34 eV, against a gap of 1.73 eV in r²SCAN with spin–orbit coupling.", "Within 0.3 eV of their bottom, the conduction bands have minima at a point near k = (0.35, 0.35, 0) (6 valleys, in one spin–orbit branch). Here k is in the reciprocal axes of the conventional cell. Valleys with a barrier of under 15 meV between them count as one. Where the coupling parts the spins, a valley that is named for a point may lie beside it.", "The remaining notes are on the crystal's structure and ground state.", "The crystal lies 46 meV per atom above another structure of this formula, one from our own calculations in space group Pnma."]}, "run_times": {"this_property": ["r²SCAN+SOC single point with band energies, 5 runs (10 atoms, 4×4×4 k-mesh): from 9 s (bands at 44 k-points) to 17 s (bands at 133 k-points) on 16 vCPUs (AMD EPYC), summing to 62 s.", "r²SCAN+SOC single point with band energies (10 atoms, 4×4×4 k-mesh, bands at 10 k-points): 18 s on 4 vCPUs (Intel Xeon).", "Gaussian-process model of a hybrid's correction to the bands, 3 runs: 3 to 5 s each on 4 vCPUs (AMD EPYC), summing to 12 s.", "HSE06+SOC single point with band energies, 2 runs (10 atoms, 50 k-points, light settings): 78 s (bands at 19 k-points) and 81 s (bands at 15 k-points) on 16 vCPUs (AMD EPYC).", "BoltzTraP2, band interpolation and Boltzmann transport (10 atoms, 18 bands, 470 irreducible k-points): 13 s on 4 vCPUs (AMD EPYC).", "BoltzTraP2, band interpolation and search for valleys (10 atoms, 18 bands, 470 irreducible k-points): 4 s on 4 vCPUs (AMD EPYC).", "Together these used 62 vCPU-minutes."]}}